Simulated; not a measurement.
{"formula": "Ba2SiO4", "space_group": "Pnma", "property": "an insulator's optical gap, which is its quasiparticle gap less the exciton's binding", "method": {"name": "G₀W₀ with the Bethe–Salpeter equation, starting from the crystal as relaxed in r²SCAN", "program": "dft", "as_run": ["Optical gap by G₀W₀ and the Bethe–Salpeter equation, in the DFT code, from r²SCAN's states on its structure from r²SCAN. Spin–orbit coupling, phonons and the ions' screening are left out."], "by_quantity": ["optical gap: G₀W₀ and the Bethe–Salpeter equation, for the lowest exciton, which may be dark or indirect"], "in_general": "The lowest singlet exciton's binding energy is taken off G₀W₀'s gap from r²SCAN, which copper can make 1 eV too low. Spin–orbit coupling, phonons and the ions' screening are left out. The result missed 45 measured optical gaps above 3 eV by 0.4 eV on average, against HSE06's 0.8. It was 0.3 eV too high in d⁰ and f⁰ oxides under 5 eV, probably partly because our basis is incomplete, and averaged 0.3 too low above 5 eV. The DFT code calculates the quasiparticle levels and solves the equation. Our own scripts extrapolate both in k-points and basis, subtract the binding from the gap, and use the Wannier–Mott formula for an exciton that is too wide.", "caveats": ["No parameter was fitted to measurement, but r²SCAN is G₀W₀'s usual start here because it came nearest to measured gaps in tests, which may have included this crystal."]}, "notes": ["Optical gap by G₀W₀ and the Bethe–Salpeter equation, in the DFT code, from r²SCAN's states on its structure from r²SCAN. Spin–orbit coupling, phonons and the ions' screening are left out."], "caution": "Some of these results are doubtful; see the notes after them.", "structure": {"cell": {"a": 7.521, "b": 5.802, "c": 10.257}, "sites": [["Ba", "4c", 0.0086, 0.25, 0.1943], ["Ba", "4c", 0.3389, 0.25, 0.9155], ["Si", "4c", 0.272, 0.25, 0.5794], ["O", "4c", 0.194, 0.25, 0.4291], ["O", "4c", 0.4886, 0.25, 0.584], ["O", "8d", 0.1929, 0.0189, 0.6499]], "relaxed_in": "r²SCAN", "starting_structure": "a calculated one from the Materials Project"}, "values": {"optical_gap_by_G₀W₀_and_the_Bethe–Salpeter_equation_in_eV": 6.86, "energy_of_the_lowest_direct_exciton_by_G₀W₀_and_the_Bethe–Salpeter_equation_in_eV": 6.86, "excess_of_the_least_direct_gap_over_the_band_gap_by_G₀W₀_before_the_exciton_in_eV": 0, "binding_energy_of_the_exciton_that_the_optical_gap_counts_in_eV": 0.61, "band_gap_by_G₀W₀_before_the_exciton_in_eV": 7.47, "is_found_to_have_a_dark_or_weak_lowest_exciton_with_no_bright_line_within_0.4_eV_(counted_as_no_if_its_brightness_isn't_calculated)": false}, "notes_on_the_results": {"notes": ["Band gap by G₀W₀: 7.47 eV, direct, at Γ. Other k-points, in another valley or along a flat band, lie so near an edge in energy that whether the gap is direct is too close to tell. Taken at face value, the valence band is 0.02 eV lower at a point near k = (0, 0.22, 0.18) than at Γ. Here k is in the reciprocal axes of the conventional cell.", "On r²SCAN's bands, all moved by one shift, the equation binds the lowest singlet exciton by 0.64 eV below the least direct gap, with an electronic permittivity of 3.09 in the random-phase approximation, after numerical corrections to the 0.66 and 0.63 eV that meshes of 24 and 54 k-points give. On G₀W₀'s own levels, by a run on a coarse mesh, that becomes 0.61 eV.", "Whether the lowest singlet is bright is not settled, since a finer mesh or more bands may change the order of the lowest levels.", "Optical gap: 6.86 eV, with a numerical error of about 0.11 eV."], "on_the_method": {"uncertainty_of_the_calculation": {"optical gap": "0.11 eV"}}}, "run_times": {"this_calculation": ["G₀W₀@r²SCAN quasiparticle energies with their ground state, 4 runs (28 atoms): from 71 s (2 k-points, 1,190 bands, 105 eV screening cutoff) to 11 min (16 k-points, 1,112 bands, 100 eV screening cutoff) on 16 vCPUs, summing to 27 min.", "G₀W₀@r²SCAN quasiparticle energies with their ground state (28 atoms, 2 k-points, 1,112 bands, 100 eV screening cutoff): 3.6 min on 4 vCPUs (Intel Xeon).", "G₀W₀@r²SCAN quasiparticle energies with their ground state (28 atoms, 2 k-points, 4,357 bands, 260 eV screening cutoff): 13 min on 60 vCPUs (AMD EPYC).", "r²SCAN single point with band energies (28 atoms, 24 k-points, bands at 2 k-points): 43 s on 4 vCPUs (Intel Xeon).", "r²SCAN single point with band energies, 2 runs (28 atoms, 90 k-points): 9 s (bands at 12 k-points) and 24 s (bands at 53 k-points) on 16 vCPUs.", "r²SCAN DFPT permittivity and Born charges with their ground state (28 atoms, 36 k-points): 1.9 min on 16 vCPUs (AMD EPYC).", "BSE@r²SCAN singlet and triplet excitons with their ground state and RPA screening, 4 runs (28 atoms, 32 valence and 12 conduction bands, 359 empty bands in the screening, 50 eV screening cutoff): from 54 s (18 k-points) to 9.6 min (54 k-points) on 16 vCPUs, summing to 14 min.", "BSE@r²SCAN singlet and triplet excitons with their ground state and RPA screening (28 atoms, 18 k-points, 52 valence and 47 conduction bands, 1,173 empty bands in the screening, 110 eV screening cutoff): 4.1 min on 32 vCPUs (AMD EPYC).", "BSE@G₀W₀@r²SCAN singlet exciton with its quasiparticle energies and ground state (28 atoms, 24 k-points, 32 valence and 12 conduction bands, 1,016 empty bands in the screening, 100 eV screening cutoff): 32 min on 16 vCPUs (Intel Xeon).", "Together these used 35 vCPU-hours."]}}